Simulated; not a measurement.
{"material": "ZrNBr on Bi₂Te₃", "family": "stacked monolayers of unlike semiconductors", "design": {"first": "Bi2Te3", "second": "ZrNBr"}, "what": "The band offsets of one monolayer on another. The barrier for an electron is the second sheet's conduction edge less the first's, and for a hole the first's valence edge less the second's. Where a sheet's two faces are of different elements, the one named last faces the other sheet. A polar sheet's free structure may be given either way up. No sheet's stability was tested. Structures are Cartesian, in Å.", "method": "The programs are VASP 6.6.1 (our patched build r9) and our DFT code, both without spin polarisation. Each free sheet is relaxed in r²SCAN+rVV10 in VASP, within its structure type, after a rough relaxation in PBEsol. Its band edges against the vacuum are from HSE06 in VASP, plus a shift by spin–orbit coupling. Its r²SCAN edges, which are given for comparison, are also VASP's, without the coupling. For Bi₂Te₃, the spin–orbit shift is the difference between HSE06's bands with and without the coupling, in our DFT code. That sheet's bands are then interpolated onto a finer k-mesh, with the help of r²SCAN's bands with the coupling, also from our DFT code. For ZrNBr, the spin–orbit shift is from r²SCAN in VASP. A slightly strained common cell gives the spacing, the binding and the dipole that joining makes, which is added to the offsets. The stack is relaxed in r²SCAN+rVV10 in VASP, with no dipole correction. Its binding and dipole are from single points in r²SCAN+rVV10 in our DFT code, with a dipole correction and without spin–orbit coupling. The common cell stands for a twisted or incommensurate stack, on which the spacing and binding depend. The sheets' mixing of states and screening of each other are left out, as are excitons, and an alloy is one ordered cell. The check against measurements used only VASP, with spin–orbit shifts from r²SCAN, so the steps in our DFT code are untested against measurement.", "check_against_measurements": {"summary": "No barrier for electrons was scored against a measurement in this family. Five between dichalcogenides of Mo, W or Pt were missed by 0.07 eV on average (Baranowski 2017, Li 2021, Catanzaro 2023, Zhao 2024, Zhang 2025). The one that was found for another sheet, from MoS₂ into BN, is converted from two measurements for holes that disagree (Xing 2020, Huberich 2026), and the calculation is 1.3 eV under their mean. The barrier for holes failed its check, mostly through doubtful measurements that it missed by up to 2.8 eV, as from WSe₂ into SnS₂ (Zribi 2019). It was 0.4 to 0.5 eV too small into BN from three dichalcogenides (Ulstrup 2019, Sushko 2020, Magorrian 2022), and 0.4 too large from MoSe₂ into PbI₂ (Xiao 2020). From WS₂ into GaS it is 0.97 eV, against 0.58 for stoichiometric GaS and 0.92 for a sulphur-poor film (Lu 2021). The least change below is a guess from those misses. No binding energy was checked.", "properties": {"barrier for electrons": {"bar": "unchecked", "least_change_taken_as_resolved": "0.6 eV"}}, "failed": {"barrier for holes": "an error in a change of 1.12 eV, against a bar of 0.35 and 1.07 for predicting no change, mostly through three doubtful measurements among nine"}}, "first": {"name": "Bi2Te3", "formula": "Bi2Te3", "structure_type": "five planes, like Bi₂Te₃", "edges_against_the_facing_vacuum_eV": {"r2SCAN": {"valence": -5.629, "conduction": -4.309}, "HSE06": {"valence": -5.79, "conduction": -4.307}, "HSE06_with_spin_orbit_shift": {"valence": -5.586, "conduction": -5.146}}, "edges_in_this_cell's_zone": ["0.28 Å⁻¹ from Γ", "Γ"], "gap_eV": 0.439, "least_direct_gap_eV": 0.609, "vacuum_rise_from_far_to_facing_side_eV": -0.0, "before_relaxing": {"symbols": ["Te", "Bi", "Te", "Bi", "Te"], "cell": [[4.5, 0.0, 0.0], [-2.25, 3.897114, 0.0], [0.0, 0.0, 20.0]], "positions": [[0.0, 0.0, 7.0], [0.0, 2.598076, 8.5], [2.25, 1.299038, 10.0], [0.0, 0.0, 11.5], [0.0, 2.598076, 13.0]]}, "relaxed": {"symbols": ["Te", "Bi", "Te", "Bi", "Te"], "cell": [[4.37051, 0.0, 0.0], [-2.185255, 3.784972, 0.0], [0.0, 0.0, 21.554565]], "positions": [[0.0, 0.0, 7.0], [-0.0, 2.523315, 8.7212], [2.185255, 1.261657, 10.777283], [-0.0, 0.0, 12.833365], [0.0, 2.523315, 14.554565]]}}, "second": {"name": "ZrNBr", "formula": "ZrNBr", "structure_type": "like β-ZrNCl", "edges_against_the_facing_vacuum_eV": {"r2SCAN": {"valence": -6.582, "conduction": -4.626}, "HSE06": {"valence": -6.989, "conduction": -4.391}, "HSE06_with_spin_orbit_shift": {"valence": -6.968, "conduction": -4.389}}, "edges_in_this_cell's_zone": ["0.15 Å⁻¹ from Γ", "K"], "gap_eV": 2.579, "least_direct_gap_eV": 3.064, "vacuum_rise_from_far_to_facing_side_eV": -0.0, "before_relaxing": {"symbols": ["Br", "Zr", "N", "N", "Zr", "Br"], "cell": [[3.62, 0.0, 0.0], [-1.81, 3.135012, 0.0], [0.0, 0.0, 20.678366]], "positions": [[1.81, 1.045004, 7.0], [0.0, 0.0, 9.039183], [-0.0, 2.090008, 9.489183], [0.0, 0.0, 11.189183], [-0.0, 2.090008, 11.639183], [1.81, 1.045004, 13.678366]]}, "relaxed": {"symbols": ["Br", "Zr", "N", "N", "Zr", "Br"], "cell": [[3.643729, 0.0, 0.0], [-1.821864, 3.155562, 0.0], [0.0, 0.0, 20.557215]], "positions": [[1.821864, 1.051854, 7.0], [0.0, -0.0, 8.977796], [0.0, 2.103708, 9.415787], [0.0, -0.0, 11.141428], [0.0, 2.103708, 11.579419], [1.821864, 1.051854, 13.557215]]}}, "alignment": "type I, with both carriers lowest in Bi₂Te₃", "barriers_from_first_into_second_eV": {"electron": 0.691, "hole": 1.449}, "stack": {"principal_strains": [[-0.0185, -0.0185], [0.0196, 0.0196]], "spacing_A": 3.606, "rigid_binding_meV_per_A2": 12.67, "rise_of_second_sheet_by_the_dipole_eV": -0.067, "before_relaxing": {"symbols": ["Te", "Bi", "Te", "Bi", "Te", "Te", "Bi", "Te", "Bi", "Te", "Te", "Bi", "Te", "Bi", "Te", "Br", "Zr", "N", "N", "Zr", "Br", "Br", "Zr", "N", "N", "Zr", "Br", "Br", "Zr", "N", "N", "Zr", "Br", "Br", "Zr", "N", "N", "Zr", "Br"], "cell": [[7.430043, 0.0, 0.0], [-3.715022, 6.434607, 0.0], [0.0, 0.0, 31.57678]], "positions": [[-0.0, 4.289738, 7.0], [2.476681, 4.289738, 8.7212], [1.23834, 2.144869, 10.777283], [-0.0, 4.289738, 12.833365], [2.476681, 4.289738, 14.554565], [0.0, 0.0, 7.0], [2.476681, 0.0, 8.7212], [-2.476682, 4.289738, 10.777283], [0.0, 0.0, 12.833365], [2.476681, 0.0, 14.554565], [3.715022, 2.144869, 7.0], [-1.23834, 2.144869, 8.7212], [4.953362, 0.0, 10.777283], [3.715022, 2.144869, 12.833365], [-1.23834, 2.144869, 14.554565], [5.882533, 1.242435, 24.57678], [-1.547511, 3.387304, 22.598984], [0.31, 2.314869, 22.160993], [-1.547511, 3.387304, 20.435352], [0.31, 2.314869, 19.997361], [5.882533, 1.242435, 18.019565], [2.167511, 1.242435, 24.57678], [2.167511, 3.387304, 22.598984], [4.025022, 2.314869, 22.160993], [2.167511, 3.387304, 20.435352], [4.025022, 2.314869, 19.997361], [2.167511, 1.242435, 18.019565], [4.025022, 4.459739, 24.57678], [0.31, 0.17, 22.598984], [-1.547511, 5.532173, 22.160993], [0.31, 0.17, 20.435352], [-1.547511, 5.532173, 19.997361], [4.025022, 4.459739, 18.019565], [0.31, 4.459739, 24.57678], [4.025022, 0.17, 22.598984], [2.167511, 5.532173, 22.160993], [4.025022, 0.17, 20.435352], [2.167511, 5.532173, 19.997361], [0.31, 4.459739, 18.019565]]}, "relaxed": {"symbols": ["Te", "Bi", "Te", "Bi", "Te", "Te", "Bi", "Te", "Bi", "Te", "Te", "Bi", "Te", "Bi", "Te", "Br", "Zr", "N", "N", "Zr", "Br", "Br", "Zr", "N", "N", "Zr", "Br", "Br", "Zr", "N", "N", "Zr", "Br", "Br", "Zr", "N", "N", "Zr", "Br"], "cell": [[7.430043, 0.0, 0.0], [-3.715022, 6.434607, 0.0], [0.0, 0.0, 31.749083]], "positions": [[0.000641, 4.290625, 7.0], [2.476819, 4.290918, 8.75842], [1.239611, 2.14153, 10.845921], [0.003579, 4.292918, 12.929448], [2.468726, 4.289998, 14.69884], [0.00044, 0.001092, 7.00272], [2.47772, 0.001072, 8.758511], [4.950573, 4.290454, 10.847825], [0.001002, -0.002198, 12.937602], [2.480449, -0.011174, 14.693371], [3.715651, 2.145577, 7.000734], [-1.237558, 2.1454, 8.758622], [4.956694, 0.005496, 10.84493], [3.712696, 2.146718, 12.937094], [-1.232303, 2.15872, 14.684438], [5.882072, 1.242015, 24.748747], [-1.548752, 3.386565, 22.797651], [0.310535, 2.313926, 22.378255], [-1.54694, 3.386401, 20.668998], [0.310486, 2.314836, 20.250583], [5.877959, 1.228599, 18.309619], [2.167098, 1.241158, 24.748832], [2.166287, 3.387343, 22.798072], [4.023894, 2.313864, 22.377748], [2.167245, 3.389638, 20.668834], [4.02548, 2.31529, 20.250887], [2.163975, 1.256537, 18.301262], [4.023955, 4.458503, 24.748819], [0.308849, 0.169106, 22.797691], [-1.548581, 5.529762, 22.378739], [0.310527, 0.168686, 20.669534], [-1.54674, 5.531488, 20.249211], [4.037519, 4.460815, 18.294193], [0.309638, 4.458601, 24.749083], [4.023178, 0.168874, 22.797627], [2.166321, 5.532272, 22.378433], [4.02257, 0.16807, 20.668916], [2.167686, 5.531232, 20.250264], [0.306367, 4.458384, 18.286192]]}}, "run_times": ["HSE06 bands of a free sheet in our DFT code, on 12×12 k-points (5 atoms): 51 s on 16 vCPUs (AMD EPYC).", "HSE06 bands of a free sheet with spin–orbit coupling in our DFT code, on 12×12 k-points (5 atoms): 3,155 s on 16 vCPUs (Intel Xeon).", "r²SCAN bands of a free sheet with spin–orbit coupling in our DFT code, on 24×24 k-points (5 atoms): 75 s on 16 vCPUs (Intel Xeon).", "single point in r²SCAN+rVV10, in our DFT code, 3 runs (15 to 39 atoms): 14 to 31 s each on 8 vCPUs (AMD EPYC)."]}